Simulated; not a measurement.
{"material": "Fd-3m MgAl₂O₄(100) on Im-3m Fe(100)", "what": "A dielectric film's permittivity, and the inverse capacitance of its ideal interface, calculated in r²SCAN+rVV10", "check_against_measurements": "The interface capacitance from this method failed its check against measurements, so it is only an ideal, abrupt interface's and shouldn't be taken for a real device's. On six measured capacitors it did worse than guessing, being about 60 m²/F too low for two of amorphous Al₂O₃, for which sapphire stood in, and from 7 too low to 9 too high for the others. The permittivities were far better than guessing, but also missed the bars that were set beforehand: the static one through a few crystals with soft modes, and the electronic one narrowly.", "cell": {"method": "Both lattices are from r²SCAN+rVV10 in VASP, and the electrode is strained to fit the film. This is the pair's smallest fit, whose faces needn't be those that would grow. The learned potential PET-MAD, with D3's dispersion, relaxed 32 placings and chose the endings and how the two lie. The potential has no spin, so it held the electrode rigid, with stand-ins for any Fe or Co. r²SCAN+rVV10 in our DFT code then relaxed the stack to 0.01 eV/Å, within any symmetry that it nearly had, and with the electrode's last 3 Å held where that potential left it. In DFT the electrode started as a ferromagnet. It wasn't searched for unstable modes, and nothing tests whether the two would react.", "film": {"bulk_lattice_lengths_A": [8.062, 8.062, 8.062], "atoms": 77, "thickness_between_outer_atoms_A": 22.9, "plane_at_the_interface_before_relaxing": "2 O and 1 Al"}, "electrode": {"bulk_lattice_lengths_A": [2.855, 2.855, 2.855], "atoms": 28, "thickness_between_outer_atoms_A": 8.6, "plane_at_the_interface_before_relaxing": "4 Fe", "strain_in_the_plane": "−0.2% and −0.2%"}, "shortest_distance_across": "1.88 Å, from the electrode's Fe to the film's O"}, "definitions": "The permittivity is along the film's normal. For a film of thickness t, 1/C per area is t/(ε ε₀) plus this one interface's inverse capacitance, and a capacitor's other interface adds its own. t counts from where the film would begin if all its atoms had the density of its middle, and each Å by which that plane is moved into the film adds 11.29/ε m²/F. A negative value only means that the film acts thinner than t. The added oxide thickness is the same quantity in Å of SiO₂. The electrode's imperfect screening is included. A small part of that, the Fermi level's rise within its bands, was worked out from its levels outside the program. Here t counts from 1.77 Å above the electrode's highest atom. Our DFT code's own output counts t from the input's dielectric_boundary, midway between the two sides, and lacks that small part, so it prints another value.", "with_relaxed_ions": {"method": "r²SCAN+rVV10, on 5×5 k-points with 0.15 eV of Gaussian smearing. A charged sheet over the film draws in 3×10¹² electrons per cm², and the values come from a straight line through the potential's change in the film. The ions relax in its field, at 0 K, with the film free along its normal and in shear but clamped in its plane. Constant forces cancel those that the first relaxation left.", "program": "Our DFT code (PAW, 500 eV)", "known_error": "The permittivity was a median of 4% from measurements at room temperature, on 39 crystals, but four of the five measured above 30 came out 18 to 110% too high. The inverse capacitance failed its check, and in trials on about 40 stacks a thicker film, a tighter relaxation or an electrode's finer k-mesh moved it by up to 0.8 m²/F, but for one that then fell into another structure.", "warnings": ["Some of these results are doubtful; see the notes after them."], "moment_of_the_cell_bohr_magnetons": 78.4, "errors_from_the_lines_bend_and_any_leak_alone": {"permittivity": 0.1, "inverse_capacitance_m2_per_F": 0.3}, "static_permittivity": 7.97, "inverse_interface_capacitance_m2_per_F": 0.1, "added_oxide_thickness_A": 0.0, "notes_on_the_results": {"warnings": ["The gate stack's results may be inaccurate because the permittivity varies by 1.5% near the middle of the film. Use a thicker film of one material."]}}, "with_frozen_ions": {"method": "r²SCAN+rVV10, on 5×5 k-points with 0.15 eV of Gaussian smearing. A charged sheet over the film draws in 3×10¹² electrons per cm², and the values come from a straight line through the potential's change in the film. The ions are frozen.", "program": "Our DFT code (PAW, 500 eV)", "known_error": "The permittivity was 5% too high on average, against 36 measured crystals. This inverse capacitance wasn't compared with measurements. A k-mesh twice as fine moved it by up to 0.3 m²/F on ten electrodes. VASP repeated it within 0.5 on five of the six stacks that had a value in both codes.", "moment_of_the_cell_bohr_magnetons": 78.4, "errors_from_the_lines_bend_and_any_leak_alone": {"permittivity": 0.005, "inverse_capacitance_m2_per_F": 0.08}, "electronic_permittivity": 2.94, "inverse_interface_capacitance_m2_per_F": 0.5, "added_oxide_thickness_A": 0.2}, "bulk_crystal": {"method": "The dielectric response of the film's bulk crystal in r²SCAN+rVV10, along the film's normal, at 0 K and in a fixed cell", "program": "our DFT code", "known_error": "Against measurements, the electronic value was 5% too high on average (41 crystals). The static one was a median of 5% off (43), but up to 60% too high where a mode is soft, and over three times too high in rutile.", "pressure_at_this_lattice_GPa": 0.7, "static_permittivity": 7.88, "electronic_permittivity": 2.94}, "structure": {"about": "As relaxed above. The first 77 atoms are the film's.", "cell_in_the_plane_A": [[5.7, 0.0], [0.0, 5.7]], "symbols": "O Al O Mg O O Al Al O O Mg O O Al Al O O Mg O O Al Al O O Mg O O Al Al O O Mg O O Al Al O O Mg O O Al Al O O Mg O O Al Al O O Mg O O Al Al O O Mg O O Al Al O O Mg O O Al Al O O Mg O Al O Fe Fe Fe Fe Fe Fe Fe Fe Fe Fe Fe Fe Fe Fe Fe Fe Fe Fe Fe Fe Fe Fe Fe Fe Fe Fe Fe Fe", "positions_A": "4.19 0.36 39.04; 2.87 1.11 38.42; 1.30 1.74 38.48; 5.66 0.23 37.89; 2.82 3.95 36.80; 3.00 1.50 36.67; 1.39 2.74 36.76; 4.25 2.88 36.43; 5.62 1.57 36.42; 5.69 4.11 36.67; 2.92 5.53 35.64; 4.47 2.90 34.62; 1.29 2.84 34.75; 0.08 4.28 34.61; 5.74 1.41 34.58; 1.34 5.68 34.50; 4.48 5.67 34.47; 2.84 2.82 33.58; 0.06 1.25 32.69; 0.08 4.42 32.68; 4.33 -0.03 32.58; 1.48 -0.02 32.57; 2.90 4.40 32.46; 2.90 1.25 32.46; 0.05 2.83 31.57; 1.63 -0.02 30.66; 4.18 -0.02 30.67; 2.90 1.40 30.55; 2.90 4.25 30.55; 4.17 2.83 30.44; 1.63 2.83 30.44; 5.75 -0.02 29.54; 2.90 4.10 28.64; 2.90 1.56 28.64; 1.48 2.83 28.53; 4.33 2.83 28.53; 0.05 1.56 28.42; 5.75 4.10 28.42; 2.90 -0.02 27.52; 4.48 2.83 26.62; 1.32 2.83 26.62; 0.05 4.25 26.51; 0.05 1.40 26.51; 1.32 -0.02 26.40; 4.48 -0.02 26.40; 2.90 2.83 25.50; 5.75 1.25 24.60; 5.75 4.41 24.60; 4.33 -0.02 24.49; 1.48 -0.02 24.49; 2.90 4.41 24.39; 2.90 1.25 24.38; 5.75 2.82 23.48; 1.63 -0.02 22.58; 4.18 -0.02 22.58; 2.90 1.41 22.47; 2.91 4.26 22.48; 4.17 2.84 22.37; 1.63 2.84 22.36; 0.06 5.64 21.46; 2.91 4.11 20.55; 2.91 1.56 20.57; 1.48 2.85 20.45; 4.32 2.84 20.45; 0.05 1.56 20.41; 5.73 4.08 20.31; 3.00 -0.02 19.44; 4.46 2.76 18.45; 1.32 2.77 18.56; 5.70 4.23 18.33; 0.07 1.34 18.59; 1.40 5.67 18.33; 4.59 0.01 18.36; 2.81 2.70 17.27; 0.36 4.29 16.51; 1.82 5.34 16.55; 1.80 1.37 16.12; 3.13 1.35 6.00; 4.56 5.63 7.43; 3.13 1.35 8.86; 4.56 5.63 10.29; 3.13 1.34 11.74; 4.57 5.65 13.18; 3.07 1.35 14.57; 0.28 1.35 6.00; 1.71 5.63 7.43; 0.28 1.35 8.86; 1.70 5.62 10.30; 0.28 1.35 11.74; 1.69 5.60 13.18; 0.37 1.42 14.63; 3.13 4.20 6.00; 4.56 2.78 7.43; 3.13 4.20 8.86; 4.55 2.77 10.29; 3.14 4.21 11.74; 4.55 2.75 13.17; 3.18 4.20 14.59; 0.28 4.20 6.00; 1.71 2.78 7.43; 0.28 4.20 8.86; 1.70 2.78 10.30; 0.26 4.20 11.74; 1.70 2.80 13.13; 0.20 4.15 14.64"}, "run_times": ["structure search with the learned potential PET-MAD and D3 (105 atoms): 274 s on 16 vCPUs (AMD EPYC).", "r²SCAN+rVV10 relaxation of the stack in our DFT code (105 atoms): 509 s on 32 vCPUs (AMD EPYC).", "r²SCAN+rVV10 gating of the stack with frozen ions in our DFT code (105 atoms): 767 s on 32 vCPUs (AMD EPYC).", "r²SCAN+rVV10 gating of the stack with relaxed ions in our DFT code (105 atoms): 1,522 s on 60 vCPUs (AMD EPYC).", "r²SCAN+rVV10 dielectric response of the bulk crystal in our DFT code (14 atoms): 46 s on 16 vCPUs (AMD EPYC)."]}